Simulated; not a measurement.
{"formula": "Sn2OF2", "space_group": "C2/m", "property": "spin–orbit splittings at the band edges", "method": {"name": "r²SCAN with spin–orbit coupling", "program": "dft", "known_error": "In our tests on 11 semiconductors with no atom heavier than tellurium, r²SCAN's split-off energies were typically 5% under the measured ones (in Carrier and Wei, arXiv:cond-mat/0403409), while its gaps are usually too narrow, and its spin splittings have had only one test against measurement (Sakano et al., arXiv:1205.3005)."}, "notes": ["The bands, and so the gap, were made self-consistent with spin–orbit coupling, with no atom moved.", "The crystal has an inversion, which with time reversal keeps every level twofold, so no band's spins are split.", "Coordinates of k are in the reciprocal axes of the conventional cell.", "The remaining notes are on the crystal's structure and ground state.", "The gap in r²SCAN+rVV10 is typically 20 to 30% too narrow, by our tests."], "caution": "The crystal's structure or ground state is in some doubt; see the notes after the results.", "structure": {"cell": {"a": 9.216, "b": 7.872, "c": 5.013, "beta": 97.35}, "sites": [["Sn", "4g", 0, 0.2083, 0], ["Sn", "4i", 0.2881, 0, 0.486], ["O", "4i", 0.1071, 0, 0.1987], ["F", "8j", 0.1768, 0.1816, 0.7046]], "relaxed_in": "r²SCAN+rVV10", "starting_structure": "a measured one from the Crystallography Open Database"}, "values": {"r²SCAN_gap_without_the_coupling_eV": 2.66, "r²SCAN_gap_with_the_coupling_eV": 2.64, "valence_top_at": "near k = (0.01, 0.37, 0)", "conduction_bottom_at": "Γ", "valence_spin_splitting_meV": 0, "valence_spin_splitting_coefficient_α_eV_Å": 0, "conduction_spin_splitting_meV": 0, "conduction_spin_splitting_coefficient_α_eV_Å": 0}, "ground_state": {"method": "r²SCAN+rVV10", "program": "dft", "energy_above_hull_meV_per_atom": 12, "magnetic_order": "none"}, "notes_on_the_results": {"notes": ["Without the coupling, neither edge is a threefold level that lies clear of the other bands, so no split-off energy is given.", "The remaining notes are on the crystal's structure and ground state.", "Learned potentials relaxed some other structures of this formula and put them higher, and DFT didn't calculate them, so one may still be lower."]}, "run_times": {"this_property": ["r²SCAN single point, 2 runs (10 atoms): 4 s (54 k-points) and 11 s (224 k-points) on 4 vCPUs (AMD EPYC).", "r²SCAN single point with band energies, 3 runs (10 atoms, 54 k-points): from 7 s (bands at 22 k-points) to 14 s (bands at 113 k-points) on 4 vCPUs (AMD EPYC), summing to 28 s.", "r²SCAN+SOC single point with band energies (10 atoms, 54 k-points, with a search for the band edges): 76 s on 16 vCPUs (AMD EPYC).", "Together these used 23 vCPU-minutes."]}}